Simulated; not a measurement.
{"formula": "Ba(SH)I", "space_group": "P6_3mc", "property": "spin–orbit splittings at the band edges", "method": {"name": "r²SCAN with spin–orbit coupling", "program": "dft", "known_error": "In our tests on 11 semiconductors with no atom heavier than tellurium, r²SCAN's split-off energies were typically 5% under the measured ones (in Carrier and Wei, arXiv:cond-mat/0403409), while its gaps are usually too narrow, and its spin splittings have had only one test against measurement (Sakano et al., arXiv:1205.3005)."}, "notes": ["The bands, and so the gap, were made self-consistent with spin–orbit coupling, with no atom moved.", "The remaining notes are on the crystal's structure and ground state.", "The gap in r²SCAN+rVV10 is typically 20 to 30% too narrow, by our tests.", "With spin–orbit coupling a gap in r²SCAN+rVV10 is usually too narrow, so it needn't be nearer the real one than the gap without."], "caution": "The crystal's structure or ground state is in some doubt; see the notes after the results.", "structure": {"cell": {"a": 5.218, "c": 11.237}, "sites": [["Ba", "2b", "1/3", "2/3", 0], ["H", "2a", 0, 0, 0.1902], ["S", "2a", 0, 0, 0.0707], ["I", "2b", "1/3", "2/3", 0.3202]], "relaxed_in": "r²SCAN+rVV10", "starting_structure": "a calculated one, made by putting other elements into a structure from the Materials Project or the Crystallography Open Database and relaxing it with the learned potential PET-OMat"}, "values": {"r²SCAN_gap_without_the_coupling_eV": 4.18, "r²SCAN_gap_with_the_coupling_eV": 4.01, "valence_top_at": "Γ", "conduction_bottom_at": "M", "valence_spin_splitting_meV": 0, "valence_spin_splitting_coefficient_α_eV_Å": "under 0.05", "conduction_spin_splitting_meV": 0, "conduction_spin_splitting_coefficient_α_eV_Å": "under 0.05"}, "ground_state": {"method": "r²SCAN+rVV10", "program": "dft", "energy_above_hull_meV_per_atom": 76, "magnetic_order": "none"}, "notes_on_the_results": {"notes": ["Without the coupling, neither edge is a threefold level that lies clear of the other bands, so no split-off energy is given.", "Spins at the valence edge: the band's two branches lie within 1 meV of each other. Near Γ they have no splitting that is linear in k, or one with a coefficient under 0.05 eV Å.", "Spins at the conduction edge: the band's two branches lie within 1 meV of each other. Near M they have no splitting that is linear in k, or one with a coefficient under 0.05 eV Å. The fit gives about 0.025, which is too small to be resolved here.", "The remaining notes are on the crystal's structure and ground state.", "The crystal lies 76 meV per atom above another structure of this formula, one from our own calculations in space group Cmc2_1."]}, "run_times": {"this_property": ["r²SCAN single point, 2 runs (8 atoms): 8 s (196 k-points) and 16 s (50 k-points) on 4 vCPUs.", "r²SCAN single point with band energies, 2 runs (8 atoms, 50 k-points): 11 s (bands at 22 k-points) and 30 s (bands at 38 k-points) on 4 vCPUs (Intel Xeon).", "r²SCAN+SOC single point with band energies (8 atoms, 50 k-points, with a search for the band edges over many further k-points): 23 s on 16 vCPUs (Intel Xeon).", "Together these used 10 vCPU-minutes."]}}